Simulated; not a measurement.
{"material": "amorphous SiO₂/largely crystalline HfO₂ with an oxide layer of La, at 3.6×10¹⁴ cations/cm²", "family": "thinner and thicker dipole layers between amorphous silica and largely crystalline hafnia", "design": {"dopant": "La", "codopant": null, "share": 50, "cations": 4}, "added_cations_1e14_per_cm2": {"La": 3.63}, "method": "Learned potentials made this structure. NEP89 quenched the two films, and PET-MAD relaxed them, and then, with every mass set to 25 u, melted the middle of the stack at 5000 K, held it at 3200 K for 4.5 ps, cooled it to 1400 K in 9 ps and then to 100 K, and relaxed it. r²SCAN at 500 eV (PAW, Γ point, dipole correction) then relaxed it for up to 12 steps, towards 0.12 eV/Å. Atoms tagged 0 stayed where the potentials put them, and those tagged 2 moved as one body. The undoped stacks' and crystalline oxides' values were calculated beforehand in the DFT code, with the same PAW files. A threshold shift is the vacuum step of a blank, which is the same stack with a layer of HfO₂, less this stack's. The blank's layer has as many cations as this one. What HSE06 adds to the blank is taken from a blank with eight. No cell was tested for whether bonds still join the silica to the hafnia.", "check_against_measurements": "At this dose the method failed its check. With La, Al and Y, mean shifts from the blank were 0.165 V off, where predicting no shift gives 0.166, though the three came out in the measured order. From the stack with no layer, which wasn't the check's zero, they were 0.05 V off. The measured values were interpolated or scaled from other doses, and the other elements and quantities are unchecked at this one. Measured with La alone, in other stacks: −55 mV for each 10¹⁴/cm² (Suarez-Segovia et al., IEEE Electron Device Letters), and −0.35 V from a cap of unknown dose (Sato et al., VLSI Symposium 2008).", "limits": "There is no silicon channel, gate metal or fixed charge, and the layer was put at the interface by hand. The potentials have no explicit long-range electrostatics. PET-MAD's energies favour large dipoles more than r²SCAN's do, so it probably exaggerates differences between layers. The slab's free faces can set its gap. The melt's height is fixed by an assumed volume for each oxide, which the added thickness mostly repeats.", "note": "This is one small glass. Its step scatters from glass to glass by 0.6 to 1.2 V, depending on the layer, so only the mean of many is a prediction. A state's shares are as the DFT code divides it among the atoms, and another division would give other shares.", "zero_of_the_shifts": "The blank only adds HfO₂ to HfO₂, which should shift nothing, yet its vacuum step lies 0.21 ± 0.05 V from that of the stack with no layer, for an unknown cause. So the zero of these shifts is unsure by about that much, and those from the blank were mostly more negative than the measured ones.", "threshold_shift_of_all_cells_V": {"mean": -0.358, "standard_error": 0.069, "cells": 128, "mean_from_the_stack_with_no_layer": -0.145}, "r2SCAN": {"vacuum_step_hafnia_less_silica_eV": -0.897, "slab_gap_eV": 4.186, "highest_filled_state_shares": {"O": 0.96, "Si": 0.0, "Hf": 0.04, "La": 0.0}, "lowest_empty_state_shares": {"O": 0.44, "Si": 0.01, "Hf": 0.28, "La": 0.27}, "threshold_shift_V": -0.955, "largest_force_left_eV_per_angstrom": 0.112, "dopants": {"La": {"effective_coordination_number": 5.63, "oxygen_bond_angstrom": 2.461, "share_of_its_oxygens_on_Si": 0.41, "share_of_its_oxygens_on_Hf": 0.68}}, "Si_O_Si_bridges": 44, "oxygens_on_one_Si": 8, "O_O_bonds": 0}, "structure_from_the_learned_potentials": {"cell_angstrom": [10.5, 10.5, 28.0], "elements": "O O O O Si O Si O O O O O Si O O Si Si Si O Si Si O O O Si O Si O O Si O O O Si O O O O O Si Si O O Si O O O O O Si Si O O O O O O Si Si O Si O O O Si Si O O Si O O Si O O Hf Hf O O O O O O O O O Hf Hf O Hf O Hf Hf Hf Hf O O Hf O Hf O O O O O O O O Hf Hf O Hf Hf Hf O O O Hf O O O O O O Hf O Hf O O O O O O Hf Hf O O O Hf O O O O Hf Hf O O La La O La O O La O", "tags": "1011000011011110101110010000111011011111000100010111010000001110010100101121121211222112121112222122121112122222112222212112111112122121111222121111111111", "positions_angstrom": [[5.169, 6.082, 10.278], [8.443, 6.073, 7.798], [8.848, 4.537, 13.587], [5.058, 0.164, 11.598], [9.724, 2.888, 8.279], [2.887, 0.908, 7.983], [4.263, 3.494, 6.951], [10.034, 6.24, 5.788], [0.881, 9.257, 10.047], [4.458, 4.745, 13.97], [4.219, 4.968, 6.284], [9.668, 6.746, 10.241], [3.745, 1.723, 9.09], [2.648, 5.743, 10.764], [0.904, 4.764, 17.59], [7.697, 0.242, 5.809], [3.571, 0.765, 11.869], [8.454, 5.959, 6.164], [9.317, 0.289, 11.595], [1.765, 6.061, 12.113], [7.205, 4.578, 13.646], [3.634, 6.554, 8.146], [2.22, 6.694, 5.982], [9.285, 3.012, 11.535], [1.938, 1.7, 6.897], [7.77, 4.581, 5.574], [6.352, 8.117, 6.068], [4.83, 7.526, 5.924], [7.633, 5.142, 9.971], [6.075, 0.554, 10.412], [7.157, 1.627, 10.917], [3.028, 2.708, 6.195], [8.931, 8.915, 9.056], [9.036, 5.653, 9.266], [8.655, 2.882, 7.092], [9.274, 1.763, 9.349], [6.503, 4.553, 12.174], [6.662, 3.311, 14.5], [3.106, 1.653, 10.576], [8.795, 1.612, 10.881], [7.491, 9.409, 8.452], [9.236, 10.458, 5.365], [0.541, 7.594, 7.882], [3.705, 6.579, 9.79], [6.641, 9.567, 5.336], [3.904, 3.24, 8.544], [10.012, 4.357, 8.914], [6.786, 9.708, 9.878], [6.643, 8.289, 7.651], [6.564, 5.696, 11.01], [10.013, 3.803, 12.695], [2.54, 10.001, 11.965], [7.672, 0.173, 7.443], [1.294, 7.656, 11.926], [0.144, 10.117, 7.65], [0.609, 8.67, 5.481], [5.844, 3.1, 6.78], [0.024, 8.908, 8.73], [0.727, 7.261, 6.282], [7.322, 1.73, 5.256], [2.099, 8.773, 11.021], [2.368, 6.118, 13.611], [3.346, 8.131, 10.221], [1.306, 0.767, 5.725], [0.179, 10.134, 6.02], [6.643, 7.405, 13.43], [0.671, 2.4, 7.698], [0.53, 5.0, 12.246], [3.73, 6.478, 6.548], [7.495, 7.1, 5.522], [5.231, 1.104, 9.156], [7.357, 3.101, 6.163], [2.301, 7.047, 18.41], [3.149, 5.424, 16.299], [7.35, 7.108, 22.315], [7.237, 2.14, 16.229], [10.317, 2.759, 16.3], [8.498, 1.858, 22.743], [1.836, 0.512, 15.254], [8.824, 3.609, 20.93], [4.514, 10.114, 17.079], [10.213, 10.434, 16.733], [3.248, 5.354, 22.741], [0.85, 3.605, 20.738], [0.811, 8.857, 22.696], [5.708, 0.197, 18.605], [3.127, 1.065, 16.688], [8.499, 8.856, 22.744], [10.353, 1.257, 14.97], [6.099, 3.61, 20.731], [1.104, 9.07, 15.635], [4.497, 2.912, 14.468], [6.133, 6.964, 18.582], [7.35, 3.608, 22.317], [3.254, 8.861, 22.74], [6.058, 8.859, 22.685], [4.69, 8.86, 21.21], [2.031, 1.714, 18.17], [9.942, 8.858, 21.221], [3.253, 1.858, 22.739], [7.956, 3.564, 17.363], [3.569, 3.608, 20.922], [10.317, 9.58, 14.224], [7.278, 0.505, 17.48], [7.063, 7.05, 11.845], [3.574, 7.109, 20.93], [5.018, 8.674, 19.049], [4.689, 1.86, 21.21], [7.353, 0.107, 22.317], [0.809, 1.86, 22.698], [9.941, 1.859, 21.222], [2.103, 3.607, 22.32], [0.595, 0.234, 18.582], [0.019, 7.583, 16.516], [8.822, 7.111, 20.925], [6.053, 5.359, 22.687], [2.103, 7.108, 22.321], [6.1, 7.107, 20.729], [0.852, 7.111, 20.736], [7.783, 7.623, 17.846], [3.573, 0.111, 20.923], [5.141, 7.174, 16.773], [4.726, 1.796, 18.989], [2.108, 0.108, 22.322], [8.369, 1.056, 15.017], [0.334, 6.991, 18.464], [2.868, 8.1, 15.524], [9.928, 1.826, 19.077], [5.207, 1.917, 16.11], [0.806, 5.362, 22.689], [0.339, 2.795, 13.654], [8.496, 5.361, 22.74], [4.687, 5.358, 21.212], [4.072, 6.475, 14.871], [6.057, 1.861, 22.684], [2.05, 9.69, 17.504], [9.658, 5.451, 19.125], [9.767, 3.61, 18.155], [10.282, 8.876, 19.079], [8.826, 0.108, 20.931], [0.852, 0.107, 20.741], [6.101, 0.107, 20.73], [3.548, 8.249, 17.468], [9.937, 5.361, 21.216], [6.885, 6.024, 14.329], [7.758, 8.475, 13.844], [8.319, 9.06, 16.153], [1.222, 4.614, 15.336], [3.675, 1.687, 13.162], [3.12, 4.178, 18.294], [2.921, 2.911, 15.743], [4.903, 5.412, 19.056], [9.298, 8.579, 11.905], [5.111, 7.753, 13.636]]}, "structure_after_r2SCAN": {"cell_angstrom": [10.5, 10.5, 28.0], "elements": "O O O O Si O Si O O O O O Si O O Si Si Si O Si Si O O O Si O Si O O Si O O O Si O O O O O Si Si O O Si O O O O O Si Si O O O O O O Si Si O Si O O O Si Si O O Si O O Si O O Hf Hf O O O O O O O O O Hf Hf O Hf O Hf Hf Hf Hf O O Hf O Hf O O O O O O O O Hf Hf O Hf Hf Hf O O O Hf O O O O O O Hf O Hf O O O O O O Hf Hf O O O Hf O O O O Hf Hf O O La La O La O O La O", "tags": "1011000011011110101110010000111011011111000100010111010000001110010100101121121211222112121112222122121112122222112222212112111112122121111222121111111111", "positions_angstrom": [[5.109, 5.944, 10.271], [8.443, 6.073, 7.798], [8.801, 4.394, 13.582], [5.03, 0.145, 11.593], [9.724, 2.888, 8.279], [2.887, 0.908, 7.983], [4.263, 3.494, 6.951], [10.034, 6.24, 5.788], [0.88, 9.211, 10.049], [4.474, 4.58, 13.994], [4.219, 4.968, 6.284], [9.606, 6.708, 10.254], [3.738, 1.72, 9.088], [2.56, 5.652, 10.664], [0.694, 4.588, 17.45], [7.697, 0.242, 5.809], [3.524, 0.708, 11.847], [8.454, 5.959, 6.164], [9.273, 0.275, 11.556], [1.69, 5.953, 12.022], [7.15, 4.43, 13.62], [3.634, 6.554, 8.146], [2.22, 6.694, 5.982], [9.199, 3.004, 11.44], [1.938, 1.7, 6.897], [7.77, 4.581, 5.574], [6.352, 8.117, 6.068], [4.83, 7.526, 5.924], [7.589, 5.059, 9.908], [6.039, 0.519, 10.397], [7.115, 1.606, 10.866], [3.028, 2.708, 6.195], [8.93, 8.905, 9.043], [9.0, 5.62, 9.267], [8.655, 2.882, 7.092], [9.258, 1.729, 9.302], [6.481, 4.422, 12.132], [6.614, 3.145, 14.454], [3.087, 1.618, 10.561], [8.748, 1.581, 10.823], [7.491, 9.409, 8.452], [9.236, 10.458, 5.365], [0.541, 7.594, 7.882], [3.673, 6.504, 9.78], [6.641, 9.567, 5.336], [3.904, 3.24, 8.544], [10.012, 4.357, 8.914], [6.773, 9.677, 9.878], [6.643, 8.289, 7.651], [6.522, 5.568, 10.973], [9.945, 3.707, 12.629], [2.52, 9.93, 11.95], [7.672, 0.173, 7.443], [1.269, 7.563, 11.901], [0.144, 10.117, 7.65], [0.609, 8.67, 5.481], [5.844, 3.1, 6.78], [0.024, 8.908, 8.73], [0.727, 7.261, 6.282], [7.322, 1.73, 5.256], [2.079, 8.693, 11.026], [2.341, 5.917, 13.489], [3.341, 8.048, 10.254], [1.306, 0.767, 5.725], [0.179, 10.134, 6.02], [6.578, 7.255, 13.37], [0.671, 2.4, 7.698], [0.433, 4.925, 12.186], [3.73, 6.478, 6.548], [7.495, 7.1, 5.522], [5.205, 1.061, 9.132], [7.357, 3.101, 6.163], [2.083, 6.832, 18.292], [2.936, 5.314, 16.177], [7.112, 6.821, 22.153], [7.164, 1.858, 16.104], [10.167, 2.546, 16.163], [8.26, 1.571, 22.581], [1.736, 0.36, 15.187], [8.586, 3.322, 20.768], [4.374, 9.834, 16.926], [10.096, 10.212, 16.564], [3.009, 5.067, 22.578], [0.612, 3.318, 20.575], [0.573, 8.57, 22.533], [5.556, -0.097, 18.439], [3.021, 0.855, 16.663], [8.261, 8.569, 22.581], [10.26, 1.074, 14.811], [5.86, 3.323, 20.568], [0.994, 8.898, 15.499], [4.438, 2.745, 14.477], [5.955, 6.676, 18.441], [7.112, 3.321, 22.154], [3.015, 8.574, 22.577], [5.819, 8.572, 22.522], [4.451, 8.573, 21.048], [1.805, 1.496, 18.072], [9.703, 8.572, 21.059], [3.014, 1.572, 22.577], [7.791, 3.286, 17.291], [3.331, 3.321, 20.76], [10.283, 9.41, 14.031], [7.165, 0.211, 17.359], [7.017, 6.921, 11.795], [3.336, 6.822, 20.768], [4.83, 8.397, 18.903], [4.451, 1.573, 21.047], [7.115, -0.18, 22.154], [0.57, 1.573, 22.536], [9.703, 1.572, 21.06], [1.865, 3.32, 22.158], [0.413, -0.018, 18.444], [-0.108, 7.369, 16.333], [8.584, 6.824, 20.762], [5.814, 5.072, 22.525], [1.865, 6.821, 22.158], [5.862, 6.82, 20.566], [0.614, 6.824, 20.574], [7.624, 7.311, 17.727], [3.334, -0.176, 20.761], [4.994, 6.94, 16.637], [4.487, 1.462, 18.78], [1.869, -0.179, 22.159], [8.287, 0.823, 14.856], [0.124, 6.726, 18.307], [2.745, 7.936, 15.389], [9.696, 1.534, 18.92], [5.168, 1.611, 15.986], [0.567, 5.076, 22.526], [0.274, 2.65, 13.533], [8.257, 5.074, 22.577], [4.448, 5.071, 21.05], [3.985, 6.32, 14.775], [5.819, 1.574, 22.521], [1.925, 9.478, 17.415], [9.443, 5.175, 18.977], [9.604, 3.338, 18.025], [10.05, 8.617, 18.895], [8.587, -0.179, 20.768], [0.613, -0.18, 20.578], [5.862, -0.18, 20.568], [3.365, 7.99, 17.351], [9.699, 5.074, 21.053], [6.867, 5.894, 14.285], [7.663, 8.354, 13.79], [8.221, 8.797, 16.107], [1.068, 4.485, 15.215], [3.553, 1.617, 13.149], [2.894, 3.951, 18.144], [2.904, 2.767, 15.81], [4.702, 5.141, 18.89], [9.224, 8.543, 11.881], [5.038, 7.582, 13.542]]}, "run_times": ["melt and quench of 2 cells with the learned potential PET-MAD, 64 runs (154 atoms): 1,943 to 4,357 s each on 4 vCPUs (AMD EPYC, Intel Xeon).", "r²SCAN relaxation, 128 runs (154 atoms): 103 to 865 s each on 16 vCPUs (AMD EPYC, Intel Xeon).", "HSE06 single point, 4 runs (154 atoms): 361 to 417 s each on 16 vCPUs (AMD EPYC)."]}